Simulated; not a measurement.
{"formula": "FeCo2Zn", "space_group": "P4/mmm", "property": "electric field gradients and quadrupole couplings", "method": {"name": "r²SCAN", "program": "dft", "known_error": "In our tests on 74 crystals, none a known magnet or with a U, 83 quadrupole couplings lay typically 10% from the measured ones, but small ones can be far off, and in four salts with nearly degenerate d orbitals Fe's Mössbauer splittings were mostly 1.6 to 3 times too large."}, "notes": ["The gradients are for atoms at rest. Vzz is the tensor's principal value of largest size. A coupling is the size of eQVzz/h, for the isotope's tabulated quadrupole moment Q (Stone, IAEA, INDC(NDS)-0833, 2021).", "The gradients are those of the magnetic state, whose order, uneven filling of the orbitals or slight distortion can give a site a gradient or an asymmetry that the structure's symmetry forbids. Where it makes a site's atoms differ, the largest is given. An NQR line leaves out the hyperfine field of that order, which would split it.", "The remaining notes are on the crystal's structure and ground state.", "r²SCAN puts the magnetic metals Cr, Fe and Co too low in energy beside many of their compounds, so one that has been made can seem unstable, most of all where that element is among its competing phases.", "r²SCAN can give a metal moments that are too large, or that the real one lacks, and can choose the wrong order."], "caution": "Some of these results are doubtful; see the notes after them.", "values": {"sites": {"Fe": {"Vzz_1e21_V_per_m2": 0.64, "asymmetry": 0.0}, "Co": {"Vzz_1e21_V_per_m2": 2.24, "asymmetry": 0.0, "Vzz_axis": "along c (towards a neighbouring Co)", "isotope": "59Co", "quadrupole_coupling_size_MHz": 22.7, "highest_NQR_line_MHz": 4.87}, "Zn": {"Vzz_1e21_V_per_m2": -0.57, "asymmetry": 0.0, "isotope": "67Zn", "quadrupole_coupling_size_MHz": 1.68, "highest_NQR_line_MHz": 0.503}}}, "structure": {"cell": {"a": 2.856, "c": 5.672}, "sites": [["Fe", "1a", 0, 0, 0], ["Co", "2h", 0.5, 0.5, 0.2391], ["Zn", "1b", 0, 0, 0.5]], "relaxed_in": "r²SCAN", "starting_structure": "a calculated one from the Alexandria database"}, "ground_state": {"method": "r²SCAN", "program": "dft", "energy_above_hull_meV_per_atom": 57, "magnetic_order": "antiferromagnetic"}, "notes_on_the_results": {"notes": ["By Löwdin's projections, Co's d orbitals hold 7.93 electrons, and dxy + dx²−y² − (dxz + dyz)/2 − dz² is +0.08, with z along the axis of Vzz. These counts move charge from anions to cations, so they compare only between sites with like neighbours, and to about 0.03 electron. A positive imbalance makes Vzz more positive, but uneven p orbitals, which aren't counted, often outweigh it.", "At Fe and Zn, a coarser mesh of k-points may change the gradient by up to a quarter, or by 0.04 × 10²¹ V/m² where it is small."]}, "run_times": {"this_property": ["r²SCAN single point with electric field gradients, 2 runs (8 atoms, spin-polarised): 18 s (1,936 k-points) and 43 s (4,000 k-points) on 16 vCPUs (AMD EPYC).", "r²SCAN single point (8 atoms, 2,312 k-points, spin-polarised): 30 s on 16 vCPUs (AMD EPYC).", "Together these used 24 vCPU-minutes."]}}